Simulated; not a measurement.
{"formula": "LiAmTiO4", "space_group": "P4/nmm", "property": "band gap", "method": {"name": "HSE06, without phonons or spin–orbit coupling", "program": "our DFT code", "known_error": "We have no test on such magnets, and in our tests on four magnetic dioxides of actinides HSE06 missed the measured gap by 0.3 eV on average."}, "notes": ["Whether the gap is direct is judged in the zone of the magnetic cell, which is twice as large as the crystal's primitive cell and folds its bands.", "With americium this gap may depend on the code: in our one test, of its diiodide, VASP's was 0.4 eV narrower than our DFT code's.", "HSE06 with spin–orbit coupling isn't set up here for magnets.", "Spin–orbit coupling, which is left out, splits a partly filled f shell, and may change this gap markedly.", "The remaining notes are on the crystal's structure and ground state.", "Nearly all the compounds of Am from which the hull is built are copies of like elements' compounds, so a missing competing phase is likelier than usual.", "A partly filled 5f shell has several states in r²SCAN, and a calculation can end in one that is up to 0.1 eV per atom above the lowest, with another gap and another ranking of the magnetic orders. In our tests against measurement, r²SCAN bound trivalent americium too weakly, by about 0.8 eV for each Am atom, and tetravalent by 0.4. So it can make americium divalent where it really isn't.", "The ground state's moments on americium are the spins alone, without the orbital moments that spin–orbit coupling brings. In trivalent americium, the usual kind, the orbital moment cancels the spin, so americium may really have no moment.", "r²SCAN puts the filled 5f levels of americium too high and the empty ones too low, which can close a gap, and then makes its magnetic order unreliable.", "Without a U, r²SCAN can turn an insulating oxide or halide with moments into a metal.", "r²SCAN can give a metal moments that are too large, or that the real one lacks, and can choose the wrong order."], "caution": "The crystal's structure or ground state is in some doubt; see the notes after the results.", "structure": {"origin_choice": 2, "cell": {"a": 3.718, "c": 12.027}, "sites": [["Li", "2a", 0.75, 0.25, 0], ["Am", "2c", 0.25, 0.25, 0.3847], ["Ti", "2c", 0.25, 0.25, 0.7906], ["O", "2c", 0.25, 0.25, 0.5766], ["O", "2c", 0.25, 0.25, 0.9387], ["O", "4f", 0.75, 0.25, 0.2499]], "relaxed_in": "r²SCAN", "starting_structure": "a guess, made by putting other elements into another crystal's structure, with its cell estimated from like compounds, by learned potentials and a fit to DFT's volumes"}, "values": {"band_gap_eV": 1.89, "gap_type": "direct", "least_direct_gap_eV": 1.89, "band_gap_with_spin_orbit_eV": null}, "ground_state": {"method": "r²SCAN", "program": "our DFT code", "energy_above_hull_meV_per_atom": 55, "band_gap_eV": 0.0, "band_gap_with_spin_orbit_eV": 0.0, "magnetic_order": "ferromagnetic", "kind_of_order_is_decided_in_this_method": false}, "notes_on_the_results": {"notes": ["Both edges belong to the majority spin.", "The structure was relaxed as a metal's, since r²SCAN leaves it no gap.", "The remaining notes are on the crystal's structure and ground state.", "The magnetic order is undecided, since an order that lay near or below parallel spins in rougher runs has no final run on this structure.", "A distortion to a lower symmetry shifts atoms by up to 0.10 Å, which is averaged out in the structure that is given.", "Spin–orbit coupling takes the ground state's density of states at the Fermi level from 0.14 to 0.22 per eV per atom."]}, "run_times": {"this_property": ["Our DFT code, HSE06 single point with band energies (28 atoms, 48 k-points, bands at 8 k-points, spin-polarised): 40 min on 16 vCPUs (Intel Xeon).", "Our DFT code, HSE06 single point with band energies (28 atoms, 48 k-points, bands at 8 k-points, spin-polarised): 19 min on 32 vCPUs (Intel Xeon).", "Our DFT code, PBEsol+U single point, 2 runs (28 atoms, 8 k-points, spin-polarised): 76 s to 2.3 min each on 4 vCPUs (Intel Xeon).", "Our DFT code, PBEsol+U search for the lowest filling of the orbitals (28 atoms, 8 k-points, spin-polarised, light settings): 5.2 min on 4 vCPUs (Intel Xeon).", "Together these used 21 vCPU-hours."]}}